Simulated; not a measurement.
{"subject": "A step of wet etching: the B–O bond of BF₂–OSi(OH)₃, attacked in water by HF₂⁻, with 3 further water molecules", "context": "The cluster is a free molecule that stands for one site of borosilicate glass, with no lattice to hold it. The etchant is met in buffered and dilute HF. Clusters and etchants are crossed systematically, so this needn't be a workable etch, and one step's rate isn't a film's etch rate.", "cluster_smiles": "O[Si](O)(O)[O:2][B:1](F)F", "etchant_smiles": "[F-:3].F", "numbered_atoms": "1 is the centre, 2 leaves it, and 3 or an atom like it attacks. Protons on N, O, S and halogens are free to move, so the names are of the starting forms.", "total_charge": -1, "method": {"search": "A learned potential (OrbMol-v2), with a correction for the solvent that we fitted to DFT, searched at random for the complexes, intermediates and saddles, with protons passing directly or by way of the other molecules. It kept only paths on which the named etchant breaks the named bond, though a water may bind the centre too, and which leave the cluster's other bonds whole. So an attack by another of the molecules, on another bond or on a capping group may be faster. Most of that search ran on a quicker network that we taught to copy the potential, which then refined the lowest. All structures are closed shells, so no path by way of radicals, or of the solid's own electrons and holes, was searched.", "structures_and_vibrations": "B3LYP-D4 in PySCF, in a C-PCM continuum of water with SMD's radii (but at least 2 Å for metals), then converged the lowest candidates, followed each saddle downhill to both its ends by relaxations in short steps, and gave the vibrations, by differences of its forces. Its basis is def2-SVP on H to F, and def2-TZVP on heavier atoms without the main groups' f functions, with diffuse functions on N, chalcogens and halogens. Every structure, vibration and energy here is from DFT or beyond. ", "energies": "Final energies are single points by PySCF, in the def2-TZVPD basis with density fitting, in SMD's continuum of water at 25 °C, with SMD18's radii for Br and I and at least 2 Å for each metal. Elements past Kr have def2's scalar-relativistic core potentials, and there is no other relativity, no spin–orbit coupling and no counterpoise correction. The second continuum is C-PCM, with 1.2 times the van der Waals radii (1.32 Å for H, and at least 2.4 Å for metals) and no surface tensions. The values in a vacuum are on the same structures. There most ions with two or more negative charges don't bind their last electrons, which only the basis holds in. CCSD(T) is a composite estimate of its basis limit in a vacuum, with ωB97M-V's solvation energy added: Hartree–Fock in quadruple zeta, MP2's correlation extrapolated from triple and quadruple zeta (both by PySCF), and Psi4's DLPNO-CCSD(T) less its local MP2 in triple zeta, with its normal cut-offs, but for a tight one on pairs and looser ones on triples. The bases are jun-cc-pV(n+d)Z for H, B to F and Al to Cl, cc-pwCVnZ for the d block, and aug-cc-pwCVnZ less its highest diffuse shell for the heavier p block, with core potentials from Cu on. The d block's outer cores and the heavier p block's d shells are correlated, and other cores are frozen. On 14 small reactions of ours, the local approximation was 0.014 eV (0.6% of their mean size) from canonical CCSD(T) on average, and at most 0.04 eV (3%), and bound every complex a little too weakly.", "charges_and_bond_orders": "Charges, Wiberg's bond orders (both in intrinsic atomic orbitals) and frontier levels are ωB97M-V's in SMD. Atoms are numbered by their lines in that point's own structure, and angles are in degrees.", "free_energies": "A free energy adds to each method's energy the zero-point and thermal terms of a rigid rotor and harmonic oscillator, with Grimme's free-rotor entropy for soft modes, at 1 mol/L. Each state is the lowest arrangement that was found for it, with no symmetry number or entropy of conformers, so values are for one bond. Changes of conformer and of hydrogen bonds, the moves of protons away from an intermediate's centre or within the reactants' and products' complexes, and a metal's uptake of water are all taken to be fast.", "barriers_and_rates": "The barrier is the largest rise in free energy along the path, from the separate reactants, their complex, or any intermediate that is reached before that rise's top. B3LYP-D4, with estimated thermal terms, judges which minima off the path are so reached. But where such a minimum seemed deep enough to raise the barrier, and its way in lay within about 30 kJ/mol of that top, ωB97M-V at 25 °C settles it for all methods. Every method's barrier is along the path that is lowest by ωB97M-V, which needn't be its own lowest. Rates are Eyring's, with no tunnelling or recrossing. The continuum is that of pure water at 25 °C at every temperature, which is a rough stand-in for a hot or concentrated bath, and its own entropy is counted in the energy. Bringing molecules together costs a gas's entropy here, so a barrier from the separate reactants probably grows too fast with temperature, by roughly 15 kJ/mol in 100 K, and these rates give no reliable activation energy."}, "known_errors": "These calculations missed their check against measurements, in every method. On 31 measured rates of molecules in water, ωB97M-V's barriers are 13 kJ/mol (17%) off on average, which is over a hundredfold in rate. It orders 49 of 53 clearly different pairs of molecules' rates rightly, but its differences are about as far off as the measured ones are large. Against 19 etch rates of Si, Ge and their compounds, each taken as one site's barrier, it's 27 kJ/mol (30%) off, and orders only 16 of 21 clear pairs rightly, so it doesn't predict selectivities. Its 22 activation energies are 30 kJ/mol (51%) too low on average. No molecule tested an oxidation, fluoride's attack on Si, or any bond of Si or Ge but Si–O, and nothing tested HfO₂, ZrO₂, a low-k film or any III–V compound but AlN. For four reactions of fluoroborates, ωB97M-V's barriers are 16 kJ/mol (17%) off on average. In our own tests, three new searches in place of the one, with an earlier and less thorough way of following them up, moved 102 barriers by 4 kJ/mol (6%) on average, 13 of them by over 10, and by at most 26. Converging and vibrating the structures again in a triple-zeta basis on every atom moved 21 smaller cases' barriers by 1.2 kJ/mol (1.4%) on average, and by at most 4. The forces leave out the grid's response. Adding it, on a finer grid, moved 34 structures' free energies by 0.3 kJ/mol on average (0.4% of a typical barrier), and by at most 3.", "separate_reactants": {"about": "The zero of every level is the cluster alone at 1 mol/L, and the etchant together with its waters at 1 mol/L, each in the continuum. The etchant's waters are arranged as in a further search, for forms with fewer hydrogen bonds, whose softer vibrations lower the free energy. ", "cluster": {"centre": "B6", "centre's_charge": 1.18, "centre's_neighbours": [{"atoms": "B6–O5", "group": "O(Si), which leaves", "length_ang": 1.337, "bond_order": 1.03, "charge": -0.87, "hydrogen_bonds_accepted": 0}, {"atoms": "B6–F7", "group": "F", "length_ang": 1.334, "bond_order": 0.87, "charge": -0.44, "hydrogen_bonds_accepted": 0, "angle_from_the_leaving_atom": 121}, {"atoms": "B6–F8", "group": "F", "length_ang": 1.338, "bond_order": 0.86, "charge": -0.44, "hydrogen_bonds_accepted": 0, "angle_from_the_leaving_atom": 123}], "highest_filled_eV": -11.896, "lowest_empty_eV": 0.485}, "etchant_with_its_waters": {"molecules": "HF₂⁻ + 3 H₂O", "highest_filled_eV": -11.33, "imaginary_modes_counted_as_real_per_cm": ["52i"]}}, "mechanism": "associative: the centre takes a new group, and the bond breaks afterwards", "lowest_path_found": [{"point": "held point 1", "what": "No lower saddle was found for this part, in which B6–F9 forms and H17 moves from F9 to F10. In its place this is the structure relaxed with B6–F9 held apart, from which DFT falls to the bonded side when it's let go.", "force_left_on_that_bond_eV_per_ang": 0.08, "free_energy_at_25_C_kJ_per_mol": {"ωB97M-V": 16.0, "PBE0-D3(BJ)": 12.1, "r²SCAN-D4": 4.4, "LC-ωPBE-D3(BJ)": 20.4, "ωB97M-V in C-PCM": 10.1}, "energy_without_thermal_terms_by_ωB97M-V_kJ_per_mol": -58.0, "centre": "B6", "centre's_charge": 1.14, "centre's_neighbours": [{"atoms": "B6–O5", "group": "O(Si), which leaves", "length_ang": 1.337, "bond_order": 1.03, "charge": -0.86, "hydrogen_bonds_accepted": 1}, {"atoms": "B6–F7", "group": "F", "length_ang": 1.337, "bond_order": 0.87, "charge": -0.43, "hydrogen_bonds_accepted": 0, "angle_from_the_leaving_atom": 124}, {"atoms": "B6–F8", "group": "F", "length_ang": 1.337, "bond_order": 0.86, "charge": -0.44, "hydrogen_bonds_accepted": 0, "angle_from_the_leaving_atom": 120}, {"atoms": "B6–F9", "group": "FH", "length_ang": 3.007, "bond_order": 0.04, "charge": -0.61, "hydrogen_bonds_accepted": 1, "angle_from_the_leaving_atom": 90}]}, {"point": "intermediate 1", "what": "an adduct", "molecules": "BSiH₃O₄F₃⁻ + HF + 3 H₂O", "free_energy_at_25_C_kJ_per_mol": {"ωB97M-V": -60.6, "PBE0-D3(BJ)": -61.2, "r²SCAN-D4": -72.1, "LC-ωPBE-D3(BJ)": -55.0, "ωB97M-V in C-PCM": -62.1}, "energy_without_thermal_terms_by_ωB97M-V_kJ_per_mol": -149.4, "centre": "B6", "centre's_charge": 1.05, "centre's_neighbours": [{"atoms": "B6–O5", "group": "O(Si), which leaves", "length_ang": 1.443, "bond_order": 0.78, "charge": -0.92, "hydrogen_bonds_accepted": 1}, {"atoms": "B6–F7", "group": "F", "length_ang": 1.419, "bond_order": 0.71, "charge": -0.52, "hydrogen_bonds_accepted": 0, "angle_from_the_leaving_atom": 111}, {"atoms": "B6–F8", "group": "F", "length_ang": 1.408, "bond_order": 0.73, "charge": -0.52, "hydrogen_bonds_accepted": 0, "angle_from_the_leaving_atom": 110}, {"atoms": "B6–F9", "group": "F", "length_ang": 1.44, "bond_order": 0.67, "charge": -0.5, "hydrogen_bonds_accepted": 1, "angle_from_the_leaving_atom": 111}]}, {"point": "held point 2", "what": "No lower saddle was found for this part, in which B6–O5 breaks, H18 moves from O11 to O5 and H19 moves from O13 to O11. In its place this is the structure relaxed with O5–B6 held apart, from which DFT falls to the bonded side when it's let go.", "force_left_on_that_bond_eV_per_ang": 0.15, "free_energy_at_25_C_kJ_per_mol": {"ωB97M-V": 51.9, "PBE0-D3(BJ)": 49.7, "r²SCAN-D4": 40.8, "LC-ωPBE-D3(BJ)": 59.1, "ωB97M-V in C-PCM": 50.6}, "energy_without_thermal_terms_by_ωB97M-V_kJ_per_mol": -22.8, "centre": "B6", "centre's_charge": 1.25, "centre's_neighbours": [{"atoms": "B6–O5", "group": "OH(Si), which leaves", "length_ang": 3.095, "bond_order": 0.03, "charge": -0.94, "hydrogen_bonds_accepted": 0}, {"atoms": "B6–F7", "group": "F", "length_ang": 1.318, "bond_order": 0.89, "charge": -0.43, "hydrogen_bonds_accepted": 0, "angle_from_the_leaving_atom": 95}, {"atoms": "B6–F8", "group": "F", "length_ang": 1.32, "bond_order": 0.89, "charge": -0.43, "hydrogen_bonds_accepted": 0, "angle_from_the_leaving_atom": 89}, {"atoms": "B6–F9", "group": "F", "length_ang": 1.32, "bond_order": 0.89, "charge": -0.43, "hydrogen_bonds_accepted": 0, "angle_from_the_leaving_atom": 87}]}, {"point": "the products' complex", "molecules": "SiH₄O₄ + BF₄⁻ + 3 H₂O", "free_energy_at_25_C_kJ_per_mol": {"ωB97M-V": -75.1, "PBE0-D3(BJ)": -73.5, "r²SCAN-D4": -80.0, "LC-ωPBE-D3(BJ)": -66.6, "ωB97M-V in C-PCM": -77.8}, "energy_without_thermal_terms_by_ωB97M-V_kJ_per_mol": -159.1, "centre": "B6", "centre's_charge": 1.13, "centre's_neighbours": [{"atoms": "B6–O5", "group": "OH(Si), which leaves", "length_ang": 3.717, "bond_order": 0, "charge": -0.93, "hydrogen_bonds_accepted": 0}, {"atoms": "B6–F7", "group": "F", "length_ang": 1.418, "bond_order": 0.7, "charge": -0.5, "hydrogen_bonds_accepted": 1}, {"atoms": "B6–F8", "group": "F", "length_ang": 1.397, "bond_order": 0.74, "charge": -0.51, "hydrogen_bonds_accepted": 0}, {"atoms": "B6–F9", "group": "F", "length_ang": 1.415, "bond_order": 0.7, "charge": -0.5, "hydrogen_bonds_accepted": 1}, {"atoms": "B6–F10", "group": "F", "length_ang": 1.412, "bond_order": 0.71, "charge": -0.5, "hydrogen_bonds_accepted": 1}], "imaginary_modes_counted_as_real_per_cm": ["19i"]}], "barrier": {"at_25_C_kJ_per_mol": {"ωB97M-V": 112.4, "PBE0-D3(BJ)": 110.9, "r²SCAN-D4": 112.9, "LC-ωPBE-D3(BJ)": 114.1, "ωB97M-V in C-PCM": 112.7}, "range_over_the_methods_kJ_per_mol": 3.2, "that_range_as_percent_of_ωB97M-V's_barrier": 3, "by_ωB97M-V_it_runs": "from intermediate 1 to held point 2", "its_parts_by_ωB97M-V_kJ_per_mol": {"energy_in_a_vacuum": 149.6, "the_continuum": -23.0, "zero_point_energy": -6.1, "thermal_enthalpy": 4.6, "minus_T_times_entropy": -12.7}, "the_same_rise_by_the_structures'_B3LYP-D4_kJ_per_mol": 113.0}, "rates": [{"celsius": 25, "barrier_by_ωB97M-V_kJ_per_mol": 112.4, "log10_of_the_rate_per_second_with_1_mol_per_L_of_etchant": {"ωB97M-V": -6.9, "PBE0-D3(BJ)": -6.6, "r²SCAN-D4": -7.0, "LC-ωPBE-D3(BJ)": -7.2, "ωB97M-V in C-PCM": -6.9}, "log10_of_the_dilute_rate_constant_from_the_separate_reactants_by_ωB97M-V_L_per_mol_s": 3.7}, {"celsius": 80, "barrier_by_ωB97M-V_kJ_per_mol": 110.9, "log10_of_the_rate_per_second_with_1_mol_per_L_of_etchant": {"ωB97M-V": -3.5, "PBE0-D3(BJ)": -3.3, "r²SCAN-D4": -3.6, "LC-ωPBE-D3(BJ)": -3.8, "ωB97M-V in C-PCM": -3.6}}], "other_minima": [{"point": "intermediate 2", "what": "an adduct", "molecules": "BSiH₅O₅F₂ + HF₂⁻ + 2 H₂O", "free_energy_at_25_C_kJ_per_mol": {"ωB97M-V": -36.9, "PBE0-D3(BJ)": -43.5, "r²SCAN-D4": -49.7, "LC-ωPBE-D3(BJ)": -37.6, "ωB97M-V in C-PCM": -40.6}, "energy_without_thermal_terms_by_ωB97M-V_kJ_per_mol": -126.4, "centre": "B6", "centre's_charge": 1.03, "centre's_neighbours": [{"atoms": "B6–O5", "group": "O(Si), which leaves", "length_ang": 1.422, "bond_order": 0.83, "charge": -0.92, "hydrogen_bonds_accepted": 0}, {"atoms": "B6–F7", "group": "F", "length_ang": 1.409, "bond_order": 0.73, "charge": -0.51, "hydrogen_bonds_accepted": 0, "angle_from_the_leaving_atom": 113}, {"atoms": "B6–F8", "group": "F", "length_ang": 1.407, "bond_order": 0.73, "charge": -0.52, "hydrogen_bonds_accepted": 0, "angle_from_the_leaving_atom": 110}, {"atoms": "B6–O11", "group": "OH₂", "length_ang": 1.535, "bond_order": 0.61, "charge": -0.63, "hydrogen_bonds_accepted": 0, "angle_from_the_leaving_atom": 112}]}], "net_reaction": {"about": "That bond's reaction with the neutral reagent, between separate molecules in the continuum with no explicit water, each at 1 mol/L but for water, which is pure. Against eight measured equilibria, ωB97M-V's net reactions are 28 kJ/mol (109%) too favourable for the four in which HF replaces a borate's OH, and 6 (47%) off on average for the rest. Against the NBS tables (Wagman et al., J. Phys. Chem. Ref. Data 11, Suppl. 2, 1982), ωB97M-V in SMD hydrates a lone HF 14 kJ/mol (43%) too weakly, and a water 4 kJ/mol (16%) too strongly, which by itself makes the side with HF too high.", "smiles": "F + O[Si](O)(O)OB(F)F >> FB(F)F + O[Si](O)(O)O", "free_energy_at_25_C_kJ_per_mol": {"ωB97M-V": -12.2, "PBE0-D3(BJ)": -12.0, "r²SCAN-D4": -15.0, "LC-ωPBE-D3(BJ)": -10.8, "CCSD(T)": -12.9, "ωB97M-V in C-PCM": -6.5}, "energy_without_thermal_terms_by_ωB97M-V_kJ_per_mol": -4.2}, "other_saddles_or_held_points": {"about": "These are the structures' own B3LYP-D4 energies, with no thermal terms, above the separate reactants. None is on the paths above.", "list": [{"between": ["an adduct", "an adduct"], "is_a_saddle": true, "energy_kJ_per_mol": -104.5, "changing_bonds_ang": ["O–H 1.17", "O–H 1.25"]}, {"between": ["the reactants' complex", "intermediate 2"], "is_a_saddle": false, "energy_kJ_per_mol": -69.7, "changing_bonds_ang": ["B–O 3.10"]}, {"between": ["the reactants' complex", "an adduct"], "is_a_saddle": false, "energy_kJ_per_mol": -63.3, "changing_bonds_ang": ["B–O 3.10"]}, {"between": ["the products' complex", "a side reaction's product"], "is_a_saddle": false, "energy_kJ_per_mol": -51.4, "changing_bonds_ang": ["B–F 3.01"]}]}, "starts_in_the_search": 7367, "doubts": ["Some of these results are doubtful; see the notes after them."], "series": ["B–OSi(OH)₃, with OH or F on the centre, in which what changes is the number of F groups on the centre", "BF₂–OSi(OH)₃ with each etchant"], "structures_ang": {"the separate cluster": ["O -1.781 0.660 1.053", "Si -0.411 -0.077 0.591", "O 0.725 0.113 1.736", "O -0.546 -1.670 0.285", "O -0.028 0.740 -0.793", "B 0.957 0.749 -1.697", "F 0.916 1.581 -2.739", "F 2.023 -0.056 -1.617", "H -2.229 0.372 1.863", "H 1.533 -0.423 1.716", "H -1.158 -1.988 -0.396"], "held point 1": ["O -1.650 0.367 -0.204", "Si -0.241 1.175 -0.176", "O -0.049 2.180 1.080", "O -0.059 2.067 -1.511", "O 0.935 -0.023 -0.133", "B 1.981 -0.379 0.620", "F 2.504 0.397 1.574", "F 2.591 -1.551 0.414", "F 0.096 -1.545 2.651", "F -1.633 -1.830 1.184", "O 0.506 -1.651 -2.562", "O -0.304 0.679 -3.787", "O -0.117 0.986 3.465", "H -1.704 -0.486 0.307", "H -0.098 1.789 1.998", "H -0.178 1.610 -2.391", "H -0.758 -1.704 1.927", "H -0.204 -2.294 -2.409", "H 0.693 -1.276 -1.681", "H -1.228 0.606 -4.072", "H -0.068 -0.218 -3.442", "H -0.045 0.027 3.233", "H -0.970 1.075 3.916"], "intermediate 1": ["O -1.692 1.444 1.118", "Si -1.201 -0.093 1.343", "O -1.719 -0.500 2.843", "O -1.903 -1.125 0.279", "O 0.428 -0.159 1.229", "B 1.318 -1.279 1.418", "F 0.911 -2.083 2.514", "F 2.632 -0.822 1.634", "F 1.331 -2.127 0.254", "F -1.280 -0.524 -2.313", "O 1.476 1.538 -0.705", "O -1.165 2.173 -1.451", "O 1.058 -0.725 -2.077", "H -1.582 1.800 0.197", "H -1.245 -1.219 3.288", "H -1.732 -0.975 -0.676", "H 1.223 1.061 0.120", "H 1.338 0.157 -1.705", "H 2.333 1.954 -0.533", "H -0.194 2.157 -1.317", "H -1.345 1.326 -1.905", "H 1.196 -1.345 -1.326", "H -0.186 -0.634 -2.231"], "held point 2": ["O 1.256 1.100 -2.118", "Si 0.761 -0.391 -1.667", "O 1.243 -1.384 -2.883", "O 1.461 -0.857 -0.271", "O -0.871 -0.511 -1.599", "B -1.334 -2.866 0.355", "F -1.006 -2.192 1.440", "F -0.420 -3.560 -0.296", "F -2.588 -2.879 -0.057", "F 1.703 0.813 1.627", "O -2.237 0.712 0.342", "O 1.915 2.738 -0.082", "O -0.694 0.989 2.547", "H 1.500 1.748 -1.403", "H 0.824 -2.254 -2.951", "H 1.554 -0.209 0.495", "H 0.253 0.901 2.231", "H -1.363 -0.033 -0.875", "H -1.684 0.821 1.161", "H -2.503 1.611 0.094", "H 1.223 3.392 0.099", "H 1.837 2.061 0.651", "H -0.830 0.251 3.160"], "the products' complex": ["O -0.458 -0.351 -2.239", "Si 0.516 0.934 -1.988", "O 0.569 1.777 -3.398", "O 0.010 1.830 -0.722", "O 2.087 0.546 -1.739", "B 2.161 -0.628 1.787", "F 2.811 0.292 0.927", "F 3.006 -0.955 2.850", "F 0.977 -0.033 2.283", "F 1.836 -1.790 1.054", "O -0.662 -2.133 -0.256", "O -2.447 1.484 0.288", "O -1.711 -0.651 1.847", "H -0.564 -1.016 -1.503", "H -0.269 1.979 -3.839", "H -0.920 1.714 -0.385", "H 2.374 0.425 -0.814", "H 0.243 -2.157 0.106", "H -1.178 -1.704 0.463", "H -3.070 1.169 -0.384", "H -2.293 0.708 0.879", "H -0.813 -0.449 2.175", "H -2.205 -0.990 2.609"], "intermediate 2": ["O 0.182 -2.422 0.597", "Si 1.139 -1.216 1.137", "O 2.352 -2.025 1.889", "O 0.416 -0.262 2.257", "O 1.670 -0.336 -0.115", "B 1.765 1.017 -0.545", "F 2.244 1.890 0.453", "F 2.565 1.111 -1.698", "F -1.827 -1.645 -0.918", "F -3.147 -0.194 0.298", "O 0.395 1.576 -0.953", "O -1.279 1.549 1.062", "O -0.805 0.072 -2.636", "H -0.575 -2.169 0.010", "H 3.018 -1.504 2.361", "H -0.197 0.439 1.936", "H -2.555 -0.875 -0.259", "H -0.255 1.652 -0.184", "H -0.067 0.989 -1.663", "H -1.620 2.366 1.458", "H -2.062 1.000 0.814", "H -0.185 -0.365 -3.240", "H -1.172 -0.648 -2.060"]}, "notes_on_the_results": {"doubts": ["The highest point of the climb is held point 2, and no saddle, so the barrier is only a rough one."]}, "run_times": ["search by a learned potential (OrbMol-v2) plus a model of solvation, 3 runs (11 to 23 atoms): 91 to 1,110 s each on 16 vCPUs (AMD EPYC, Intel Xeon).", "convergence of saddles, with the descents to their ends, by B3LYP-D4 in C-PCM water, in PySCF, 6 runs (23 atoms): 321 to 1,173 s each on 8 vCPUs (AMD EPYC, Intel Xeon).", "relaxation of the lowest candidates by B3LYP-D4 in C-PCM water, in PySCF, 4 runs (23 atoms): 367 to 1,338 s each on 8 vCPUs (AMD EPYC, Intel Xeon).", "vibrations by B3LYP-D4 in C-PCM water, in PySCF, 5 runs (23 atoms): 564 to 935 s each on 16 vCPUs (AMD EPYC, Intel Xeon).", "relaxation of the lowest candidates by B3LYP-D4 in C-PCM water, in PySCF, 5 runs (2 to 12 atoms): 12 to 232 s each on 4 vCPUs (AMD EPYC).", "vibrations by B3LYP-D4 in C-PCM water, in PySCF, 5 runs (2 to 12 atoms): 7 to 215 s each on 4 vCPUs (AMD EPYC).", "search by a learned potential (OrbMol-v2) plus a model of solvation, 3 runs (2 to 9 atoms): 11 to 208 s each on 4 vCPUs (AMD EPYC).", "def2-TZVPD single points in PySCF, in four functionals in SMD water, and in ωB97M-V also in C-PCM and a vacuum, 10 runs (2 to 23 atoms): 11 to 1,065 s each on 4 vCPUs (AMD EPYC, Intel Xeon)."]}